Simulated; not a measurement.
{"material": "amorphous Al₀.₉Y₀.₁O₁.₅ on monolayer MoS₂", "family": "amorphous insulators on monolayer channels", "design": {"channel": "MoS2", "host": "Al", "guest": "Y", "share": 0.1, "nitrogen": 0}, "what": "one periodic stack of amorphous Al₀.₉Y₀.₁O₁.₅ and monolayer MoS₂, with two interfaces", "formula": "Al47Mo12Y5H8O82S24", "method": "A stack is periodic, with one perfect trigonal prismatic sheet of 12 formula units between the two faces of a film of the insulator. The film was melted and quenched alone by the learned potential PET-MAD, with every mass set to 25 u, and four hydrogens on each face, which extra anions balance (two H₂O in an oxide). Restraints kept it within 21 Å, the anions apart, and each hydrogen on an anion near its face. That potential, with D3's dispersion, laid the sheet on the film and set the stack's height. Then r²SCAN+rVV10 relaxed its atoms for up to about eight steps at Γ, and r²SCAN at one other k-point lined up the sheet and the film's middle by the potentials at their atoms. The insulator's edges are medians over 6 cells of the glass alone, which PET-MAD quenched and r²SCAN relaxed. They are from PBE0 with 1/ε∞ of exact exchange, in one snapshot of PET-MAD's zero-point and 300 K vibrations. The sheet is cut from the 2H crystal, as r²SCAN+rVV10 relaxes that. Its edges are the free sheet's in HSE06, each moved as spin–orbit coupling moves r²SCAN's. The code is our DFT code, but for the crystal, the spin–orbit shifts and the glass's ε∞, which are VASP's.", "check_against_measurements": {"summary": "This method failed its check, against 20 barriers for holes by photoemission on MoS₂ and WS₂ of one or more layers. A change of insulator was 1.31 eV off (root mean square), where 0.5 was allowed and predicting no change gives 1.28. The values were 1.0 eV off, and the worst, one each of TiO₂ and ZnO, 2.5 eV. Three changes of channel on silica were 0.95 eV off, against 0.57. Six conduction edges by internal photoemission were from 0.4 eV too low to 1.4 eV too high. These figures are from before hydrogen was tethered to the anions in the melt. The channel's gap, which the barrier for electrons subtracts, is unchecked, as are the density, the permittivity and the bonds.", "properties": {}}, "caveats": ["The barriers rest on the dipoles of the film's faces, which the potential and the assumed amount of hydrogen set, and the standard errors leave that out. The potential feels no long-range field, and nothing keeps a film unpolarised. So a stack's barriers are for the film's middle, between faces whose own can differ by 2 eV. An insulator that is grown on a sheet may meet it quite differently, and its screening of the sheet's gap isn't included.", "A stack has a gap if r²SCAN gives it over 0.3 eV at its one k-point. The others are averaged in, and the mean is unsound if they are the majority.", "By our own rule, a cell is partly crystallised if its cations' strongest Bragg peak is over half a perfect crystal's. Glassy ones have 0.15 to 0.4 of it, and some lie between.", "The hybrid's gaps of these glasses can miss those of real films by about 2 eV either way. Silica's is 9.9 eV against a measured 8.9 (Afanas'ev and Stesmans, 2000).", "The quick quench leaves defects in some films, such as molecules of water, or silicon with under four anions."], "against_photoemission": "This very pair wasn't compared. In the check's Al₂O₃ on monolayer MoS₂, the insulator's conduction edge over the channel's valence edge is 0.31 eV above one group's measured value, and the barrier for holes is 0.61 eV below one group's measured value. In the check's Al₂O₃ on multilayer MoS₂, the barrier for holes is within 0.1 eV of the median of 2 series of measurements (whose values span 0.0 eV). This design may miss by another amount.", "this_stack": {"electron_barrier_ev": 2.211, "hole_barrier_ev": 2.745, "r2scan_gap_at_one_k_point_ev": 2.125}, "mean_of_all_stacks": {"electron_barrier_ev": 2.237, "hole_barrier_ev": 2.722, "percent_with_a_gap": 100.0}, "partly_crystallised": false, "strongest_bragg_peak_of_the_cations": 0.241, "closest_pair_across_without_hydrogen": {"atoms": "S–O", "angstrom": 2.99}, "hydrogens_on_no_anion": 0, "oxygens_with_two_or_more_hydrogens": 0, "quench_ps": 13.8, "structure_from_learned_potential": {"lattice_angstrom": [[11.0, 0.0, 0.0], [-5.5, 9.526, 0.0], [0.0, 0.0, 27.115]], "sites_fractional": [["Mo", 0.1606, 0.664, 0.0591], ["S", 0.8298, 0.3323, 0.0028], ["S", 0.829, 0.3326, 0.1176], ["Mo", 0.329, 0.9994, 0.0592], ["S", 0.9946, 0.6653, 0.0022], ["S", 0.9959, 0.6659, 0.117], ["Mo", 0.1622, 0.1652, 0.0603], ["S", 0.8286, 0.832, 0.003], ["S", 0.8302, 0.8326, 0.1176], ["Mo", 0.3277, 0.4978, 0.0608], ["S", 0.9958, 0.1653, 0.0031], ["S", 0.9959, 0.1657, 0.1178], ["Mo", 0.4965, 0.8329, 0.0601], ["S", 0.1621, 0.4972, 0.0028], ["S", 0.1609, 0.4995, 0.1176], ["Mo", 0.4963, 0.3323, 0.0599], ["S", 0.1617, 0.9992, 0.0024], ["S", 0.1627, 0.9983, 0.1171], ["Mo", 0.6629, 0.6648, 0.0605], ["S", 0.329, 0.3323, 0.0032], ["S", 0.3294, 0.3313, 0.1177], ["Mo", 0.8295, 0.9989, 0.0605], ["S", 0.4951, 0.6652, 0.0042], ["S", 0.4959, 0.6662, 0.1179], ["Mo", 0.6632, 0.166, 0.06], ["S", 0.3296, 0.8319, 0.0021], ["S", 0.3273, 0.8312, 0.1151], ["Mo", 0.8292, 0.4987, 0.0599], ["S", 0.4973, 0.1668, 0.0024], ["S", 0.4958, 0.1652, 0.117], ["Mo", 0.9958, 0.8318, 0.0598], ["S", 0.6625, 0.4991, 0.0027], ["S", 0.6627, 0.4976, 0.1173], ["Mo", 0.9956, 0.3319, 0.0604], ["S", 0.6637, 0.9993, 0.0029], ["S", 0.6628, 0.9999, 0.1176], ["Al", 0.2328, 0.7562, 0.5029], ["O", 0.1184, 0.7506, 0.7195], ["Y", 0.5285, 0.5075, 0.2957], ["Al", 0.7781, 0.3845, 0.3483], ["O", 0.9708, 0.5812, 0.2411], ["Al", 0.8428, 0.6126, 0.2651], ["O", 0.8987, 0.6754, 0.6737], ["Al", 0.2624, 0.124, 0.3013], ["O", 0.3695, 0.004, 0.6488], ["Al", 0.4679, 0.2772, 0.3955], ["Al", 0.2567, 0.7093, 0.7044], ["O", 0.7537, 0.2284, 0.3155], ["O", 0.113, 0.1704, 0.4356], ["O", 0.3798, 0.711, 0.6565], ["O", 0.6187, 0.7326, 0.4318], ["Al", 0.6897, 0.9015, 0.4019], ["O", 0.2467, 0.42, 0.3291], ["O", 0.8743, 0.4357, 0.7367], ["Al", 0.4875, 0.5729, 0.4066], ["Al", 0.4027, 0.3759, 0.4831], ["O", 0.9697, 0.2754, 0.4768], ["O", 0.6894, 0.5822, 0.2316], ["O", 0.6432, 0.0884, 0.6324], ["Al", 0.0547, 0.8377, 0.3273], ["O", 0.1654, 0.0696, 0.6029], ["O", 0.0289, 0.7278, 0.3784], ["O", 0.9296, 0.3362, 0.6127], ["O", 0.6815, 0.7721, 0.5373], ["Al", 0.0254, 0.1298, 0.717], ["Al", 0.8188, 0.1599, 0.6283], ["O", 0.9245, 0.7883, 0.2852], ["O", 0.235, 0.9419, 0.3025], ["O", 0.2391, 0.6755, 0.2952], ["Al", 0.5883, 0.7224, 0.853], ["Y", 0.0615, 0.4057, 0.5477], ["O", 0.3901, 0.878, 0.4769], ["Al", 0.4407, 0.3438, 0.7058], ["O", 0.238, 0.6321, 0.5471], ["O", 0.6367, 0.6498, 0.8024], ["O", 0.8644, 0.4198, 0.4144], ["O", 0.1457, 0.8261, 0.5383], ["O", 0.5551, 0.6048, 0.899], ["Al", 0.9679, 0.1108, 0.4744], ["Al", 0.5749, 0.4786, 0.7856], ["O", 0.5717, 0.5135, 0.4952], ["O", 0.0256, 0.0566, 0.5243], ["O", 0.092, 0.0168, 0.6964], ["O", 0.3289, 0.4769, 0.2368], ["Al", 0.7011, 0.3354, 0.7501], ["Al", 0.1648, 0.0691, 0.4044], ["O", 0.4394, 0.5166, 0.6943], ["O", 0.195, 0.5746, 0.393], ["Al", 0.7899, 0.6966, 0.6321], ["O", 0.9145, 0.8225, 0.5933], ["O", 0.3919, 0.387, 0.773], ["Al", 0.0341, 0.7848, 0.4403], ["O", 0.9638, 0.1805, 0.349], ["O", 0.8777, 0.0355, 0.7587], ["O", 0.5263, 0.4513, 0.3794], ["O", 0.7607, 0.877, 0.841], ["O", 0.893, 0.8035, 0.7569], ["O", 0.577, 0.7479, 0.2574], ["O", 0.3714, 0.2893, 0.2767], ["Al", 0.6079, 0.097, 0.3505], ["O", 0.6685, 0.7623, 0.6413], ["O", 0.472, 0.6553, 0.3522], ["O", 0.337, 0.4544, 0.4418], ["O", 0.3101, 0.6238, 0.7519], ["O", 0.4055, 0.2286, 0.4572], ["O", 0.5192, 0.9529, 0.3057], ["O", 0.879, 0.7402, 0.4735], ["O", 0.604, 0.8054, 0.7376], ["O", 0.9017, 0.452, 0.5216], ["Al", 0.2061, 0.3254, 0.2721], ["Al", 0.3064, 0.4639, 0.742], ["O", 0.1091, 0.131, 0.2825], ["Y", 0.9259, 0.656, 0.5406], ["O", 0.1808, 0.3857, 0.6131], ["O", 0.1508, 0.3201, 0.719], ["Al", 0.2676, 0.0978, 0.6572], ["O", 0.6158, 0.4267, 0.7268], ["Al", 0.5251, 0.6986, 0.684], ["Al", 0.833, 0.3296, 0.4721], ["Al", 0.326, 0.371, 0.5983], ["O", 0.3686, 0.1553, 0.7162], ["Al", 0.5161, 0.0455, 0.4908], ["O", 0.4428, 0.5593, 0.5845], ["O", 0.6153, 0.005, 0.4001], ["Al", 0.065, 0.3663, 0.6623], ["O", 0.3698, 0.8882, 0.2192], ["Al", 0.4561, 0.7917, 0.7732], ["O", 0.8386, 0.0292, 0.5934], ["O", 0.0852, 0.6637, 0.461], ["Al", 0.0603, 0.5246, 0.2763], ["O", 0.7529, 0.8946, 0.3429], ["Al", 0.3395, 0.864, 0.2811], ["Y", 0.2448, 0.0643, 0.5237], ["O", 0.0463, 0.3553, 0.2624], ["Al", 0.5949, 0.5865, 0.5521], ["Al", 0.7489, 0.7875, 0.4768], ["Al", 0.4562, 0.054, 0.7118], ["Al", 0.762, 0.8321, 0.775], ["Al", 0.9374, 0.019, 0.3187], ["O", 0.3937, 0.8791, 0.7343], ["O", 0.5934, 0.2413, 0.3724], ["Al", 0.6766, 0.8712, 0.5883], ["O", 0.9742, 0.4802, 0.3349], ["Al", 0.8988, 0.22, 0.2944], ["O", 0.7133, 0.5631, 0.5882], ["O", 0.6803, 0.179, 0.4837], ["Al", 0.9896, 0.0012, 0.5849], ["Al", 0.657, 0.9048, 0.2907], ["Al", 0.3726, 0.6764, 0.5911], ["O", 0.9362, 0.1782, 0.6752], ["O", 0.5084, 0.8569, 0.58], ["O", 0.8184, 0.9623, 0.4522], ["O", 0.6185, 0.1596, 0.7382], ["O", 0.7351, 0.4926, 0.3125], ["O", 0.4818, 0.7862, 0.8343], ["O", 0.3077, 0.1599, 0.3652], ["O", 0.3729, 0.2892, 0.644], ["Y", 0.1208, 0.3456, 0.3975], ["Al", 0.0144, 0.8331, 0.714], ["Al", 0.4859, 0.0086, 0.6017], ["Al", 0.9739, 0.577, 0.7013], ["O", 0.3112, 0.3041, 0.5384], ["O", 0.8231, 0.0462, 0.2701], ["O", 0.1638, 0.956, 0.4484], ["O", 0.1061, 0.5431, 0.6776], ["Al", 0.0343, 0.5723, 0.3951], ["O", 0.0356, 0.9669, 0.3602], ["O", 0.6548, 0.3843, 0.8116], ["O", 0.4481, 0.0707, 0.5476], ["Al", 0.2984, 0.5991, 0.3403], ["H", 0.5019, 0.7278, 0.2347], ["H", 0.3484, 0.4636, 0.2032], ["H", 0.289, 0.8445, 0.1981], ["H", 0.6939, 0.6617, 0.215], ["H", 0.7841, 0.9701, 0.8506], ["H", 0.4857, 0.5842, 0.9239], ["H", 0.6891, 0.3886, 0.8444], ["H", 0.8182, 0.076, 0.7529]]}, "structure_after_r2scan": {"lattice_angstrom": [[11.0, 0.0, 0.0], [-5.5, 9.526, 0.0], [0.0, 0.0, 27.115]], "sites_fractional": [["Mo", 0.0609, 0.6089, 0.0661], ["S", 0.7289, 0.2771, 0.0094], ["S", 0.7287, 0.2769, 0.1246], ["Mo", 0.2286, 0.9441, 0.0664], ["S", 0.8943, 0.6096, 0.0088], ["S", 0.896, 0.6099, 0.1241], ["Mo", 0.062, 0.1101, 0.067], ["S", 0.7298, 0.7773, 0.0093], ["S", 0.7294, 0.7771, 0.1243], ["Mo", 0.2283, 0.4434, 0.0668], ["S", 0.8959, 0.1105, 0.0092], ["S", 0.8953, 0.1102, 0.1246], ["Mo", 0.3963, 0.7781, 0.0662], ["S", 0.0617, 0.4423, 0.0089], ["S", 0.062, 0.444, 0.1244], ["Mo", 0.3955, 0.2769, 0.0668], ["S", 0.0619, 0.944, 0.0091], ["S", 0.0625, 0.9434, 0.1245], ["Mo", 0.5627, 0.6103, 0.0666], ["S", 0.2286, 0.2767, 0.0094], ["S", 0.2287, 0.277, 0.1247], ["Mo", 0.7293, 0.9439, 0.0666], ["S", 0.3954, 0.6101, 0.0093], ["S", 0.396, 0.6118, 0.1238], ["Mo", 0.5623, 0.1101, 0.0668], ["S", 0.2285, 0.7771, 0.0087], ["S", 0.2266, 0.7753, 0.1227], ["Mo", 0.7285, 0.4436, 0.0669], ["S", 0.396, 0.1108, 0.0091], ["S", 0.3953, 0.11, 0.1244], ["Mo", 0.896, 0.7768, 0.0667], ["S", 0.562, 0.4434, 0.0091], ["S", 0.5615, 0.4432, 0.1244], ["Mo", 0.8956, 0.2769, 0.0669], ["S", 0.5632, 0.9444, 0.0087], ["S", 0.5632, 0.9437, 0.124], ["Al", 0.2578, 0.7808, 0.5017], ["O", 0.1348, 0.7617, 0.7188], ["Y", 0.5712, 0.5203, 0.2939], ["Al", 0.8168, 0.3983, 0.3454], ["O", 0.0076, 0.588, 0.2375], ["Al", 0.881, 0.6223, 0.2609], ["O", 0.9181, 0.6882, 0.6715], ["Al", 0.2983, 0.1359, 0.302], ["O", 0.3862, 0.0166, 0.648], ["Al", 0.5043, 0.2853, 0.3934], ["Al", 0.2743, 0.7228, 0.7025], ["O", 0.7921, 0.244, 0.3115], ["O", 0.1411, 0.1838, 0.4346], ["O", 0.3968, 0.7226, 0.6546], ["O", 0.6477, 0.7423, 0.4294], ["Al", 0.7234, 0.9096, 0.3975], ["O", 0.277, 0.4301, 0.3285], ["O", 0.8911, 0.4475, 0.7347], ["Al", 0.5216, 0.5787, 0.4048], ["Al", 0.4353, 0.3794, 0.4824], ["O", 0.993, 0.2878, 0.4745], ["O", 0.7267, 0.5911, 0.2279], ["O", 0.6634, 0.113, 0.6323], ["Al", 0.0888, 0.8485, 0.3244], ["O", 0.1799, 0.0835, 0.6032], ["O", 0.0571, 0.7392, 0.3761], ["O", 0.9523, 0.3535, 0.6096], ["O", 0.6998, 0.7848, 0.5348], ["Al", 0.0435, 0.1441, 0.7148], ["Al", 0.8376, 0.1782, 0.6259], ["O", 0.9644, 0.7979, 0.2802], ["O", 0.272, 0.9544, 0.302], ["O", 0.2774, 0.688, 0.2934], ["Al", 0.607, 0.7444, 0.8536], ["Y", 0.087, 0.4239, 0.5445], ["O", 0.3994, 0.9343, 0.4796], ["Al", 0.4593, 0.3585, 0.7042], ["O", 0.2663, 0.652, 0.5432], ["O", 0.6513, 0.6633, 0.8043], ["O", 0.8989, 0.436, 0.4109], ["O", 0.158, 0.8305, 0.5405], ["O", 0.5773, 0.649, 0.9061], ["Al", 0.9931, 0.1242, 0.4723], ["Al", 0.5931, 0.4942, 0.7847], ["O", 0.5997, 0.522, 0.4951], ["O", 0.0442, 0.0723, 0.5243], ["O", 0.1096, 0.0291, 0.6961], ["O", 0.3708, 0.4894, 0.2375], ["Al", 0.7182, 0.3493, 0.7491], ["Al", 0.1866, 0.0775, 0.4032], ["O", 0.4582, 0.5307, 0.6931], ["O", 0.2328, 0.5902, 0.3923], ["Al", 0.8077, 0.712, 0.6313], ["O", 0.9298, 0.8392, 0.5925], ["O", 0.4105, 0.4025, 0.7722], ["Al", 0.0525, 0.7911, 0.4384], ["O", 0.9973, 0.1924, 0.346], ["O", 0.8942, 0.0487, 0.7557], ["O", 0.5665, 0.4607, 0.3787], ["O", 0.7789, 0.8959, 0.8386], ["O", 0.9035, 0.812, 0.7539], ["O", 0.616, 0.7586, 0.2542], ["O", 0.4111, 0.3014, 0.2788], ["Al", 0.645, 0.1099, 0.3453], ["O", 0.6846, 0.7762, 0.6392], ["O", 0.5073, 0.6606, 0.3498], ["O", 0.3706, 0.4535, 0.4384], ["O", 0.3271, 0.637, 0.7502], ["O", 0.4559, 0.2327, 0.4584], ["O", 0.5567, 0.9659, 0.3001], ["O", 0.899, 0.7449, 0.4731], ["O", 0.6198, 0.8164, 0.7364], ["O", 0.928, 0.4682, 0.5182], ["Al", 0.244, 0.3377, 0.2716], ["Al", 0.3245, 0.4776, 0.7406], ["O", 0.1473, 0.1444, 0.2809], ["Y", 0.9397, 0.6623, 0.5415], ["O", 0.2013, 0.3975, 0.61], ["O", 0.1707, 0.3335, 0.7166], ["Al", 0.2862, 0.112, 0.6565], ["O", 0.6342, 0.4425, 0.7259], ["Al", 0.542, 0.7118, 0.6823], ["Al", 0.8587, 0.345, 0.4688], ["Al", 0.3461, 0.3817, 0.5952], ["O", 0.3873, 0.1708, 0.7152], ["Al", 0.5244, 0.1117, 0.4886], ["O", 0.4611, 0.5723, 0.5817], ["O", 0.6526, 0.0144, 0.393], ["Al", 0.086, 0.3805, 0.6591], ["O", 0.3955, 0.8953, 0.2161], ["Al", 0.4721, 0.8053, 0.7717], ["O", 0.8529, 0.0444, 0.5915], ["O", 0.1183, 0.6815, 0.4579], ["Al", 0.0995, 0.5367, 0.2738], ["O", 0.7897, 0.9017, 0.3389], ["Al", 0.3749, 0.8762, 0.2784], ["Y", 0.2519, 0.061, 0.5261], ["O", 0.0853, 0.3676, 0.2597], ["Al", 0.6146, 0.5997, 0.5506], ["Al", 0.775, 0.8006, 0.4755], ["Al", 0.4734, 0.0677, 0.7109], ["Al", 0.7772, 0.8453, 0.7737], ["Al", 0.9725, 0.0327, 0.3156], ["O", 0.4107, 0.8922, 0.7326], ["O", 0.6278, 0.2514, 0.3678], ["Al", 0.6943, 0.8854, 0.5855], ["O", 0.0149, 0.4946, 0.3326], ["Al", 0.9358, 0.2334, 0.2907], ["O", 0.7317, 0.5775, 0.5879], ["O", 0.6994, 0.2039, 0.4796], ["Al", 0.0045, 0.0179, 0.5849], ["Al", 0.694, 0.916, 0.2869], ["Al", 0.3949, 0.6942, 0.5889], ["O", 0.9569, 0.1929, 0.672], ["O", 0.5286, 0.8766, 0.5792], ["O", 0.8497, 0.9724, 0.4486], ["O", 0.6341, 0.1729, 0.7384], ["O", 0.7745, 0.5062, 0.3095], ["O", 0.498, 0.8033, 0.8328], ["O", 0.3374, 0.1694, 0.3672], ["O", 0.3924, 0.3035, 0.6425], ["Y", 0.1496, 0.3579, 0.3955], ["Al", 0.031, 0.8445, 0.7129], ["Al", 0.508, 0.0327, 0.6005], ["Al", 0.9919, 0.5891, 0.6994], ["O", 0.3362, 0.3109, 0.5362], ["O", 0.8603, 0.0587, 0.267], ["O", 0.172, 0.9642, 0.449], ["O", 0.1244, 0.5563, 0.6753], ["Al", 0.0719, 0.5892, 0.393], ["O", 0.0681, 0.9783, 0.3564], ["O", 0.6734, 0.3999, 0.8105], ["O", 0.4712, 0.1123, 0.5515], ["Al", 0.3345, 0.6107, 0.3391], ["H", 0.5345, 0.7324, 0.2339], ["H", 0.3864, 0.4819, 0.203], ["H", 0.3123, 0.8456, 0.1963], ["H", 0.729, 0.6702, 0.2116], ["H", 0.8102, 0.9911, 0.8479], ["H", 0.5051, 0.635, 0.9291], ["H", 0.7043, 0.3993, 0.8435], ["H", 0.8345, 0.0893, 0.7503]]}, "definitions": "The barrier for holes is the channel's valence edge less the insulator's, and that for electrons is the insulator's conduction edge less the channel's. By our own rule, the glass's valence edge passes over one filled level for every 20 anions, which in oxides usually puts it 0.2 to 0.7 eV under the highest, and with nitrogen can put it further. Its conduction edge passes over up to as many empty levels that are spread over fewer than ten atoms.", "run_times": ["r²SCAN and HSE06 on the channel in our DFT code, 2 runs (3 to 12 atoms): 8 to 30 s each on 16 vCPUs (AMD EPYC, Intel Xeon).", "melt, quench and vibrations of the glass with PET-MAD, 6 runs (120 atoms): 1,290 to 1,602 s each on 4 vCPUs (Intel Xeon).", "r²SCAN relaxation of the glass in our DFT code, 6 runs (120 atoms): 128 to 296 s each on 16 vCPUs (AMD EPYC, Intel Xeon).", "levels of the glass in our DFT code, once with HSE06 and twice with dielectric-dependent PBE0, 6 runs (120 atoms): 147 to 430 s each on 16 vCPUs (AMD EPYC, Intel Xeon).", "melt and quench of the film with PET-MAD, 16 runs (142 atoms): 984 to 2,576 s each on 4 vCPUs (AMD EPYC, Intel Xeon).", "relaxation of the sheet on the film with PET-MAD and D3, 16 runs (178 atoms): 460 to 798 s each on 4 vCPUs (AMD EPYC, Intel Xeon).", "r²SCAN+rVV10 relaxation of the stack in our DFT code, 16 runs (178 atoms): 43 to 178 s each on 16 vCPUs (AMD EPYC, Intel Xeon)."]}